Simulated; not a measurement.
{"property": "hyperfine couplings of a paramagnetic defect, as ESR and ENDOR would see them", "host": "zinc-blende GaP", "formula": "GaP", "defect": "Ni on a site of Ga", "symbol": "Ni_Ga", "charge": 0, "spin_S": "3/2", "method": "HSE06 in the plane-wave PAW program VASP 6.6.1 (a patched build), in a supercell at a fixed spin. The starting structure and the spin came from an earlier search over sites, shapes and spins, in r²SCAN and HSE06 in our DFT code.", "no_result": "Its calculation didn't finish. So it has no couplings here, which says nothing of the real defect's.", "run_times": ["an HSE06 relaxation and hyperfine couplings in VASP, with no result as it passed its time limit, 2 runs: 60,004 s each on 32 vCPUs (AMD EPYC, Intel Xeon)."]}